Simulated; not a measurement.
{"formula": "ZrCuP", "space_group": "P4/nmm", "property": "optical response and colour of a metal", "method": {"name": "r²SCAN", "program": "dft", "known_error": "In our tests on 21 metals, its reflectance near 633 nm missed the measured one by 4 percentage points in the median, but by 19 to 28 in copper, TiN and AuAl₂, and in an earlier test by 38 in VN."}, "notes": ["The spectrum is that of independent particles, without local fields or spin–orbit coupling. The free electrons' damping isn't calculated, but taken as 0.1 eV. The transitions between bands are smeared by 0.1 eV, and their lifetimes, which would smooth peaks and dips, are left out.", "A reflectance is a flat surface's at normal incidence, and the colour is that of its mirror reflection in daylight. They and ε are means over polarisations. The film is free-standing and has that mean ε, and the sunlight is AM1.5G. The sphere is far smaller than the wavelength, and a value for a range is a mean over photon energy.", "r²SCAN puts the filled d bands of Cu too high, so any transitions from them begin too low, in a true metal by some tenths of an eV.", "The lowest plasmon is taken as the first energy at which ε₁ rises through zero with an ε₂ under 2, or under 5 if that zero is sharp. The strongest peak of energy loss can lie far higher. Over 8 eV ε₁ often grazes zero, so the plasmon can be many eV wide, and another zero could have counted. Its energy hasn't been tested against measurement."], "values": {"unscreened_plasma_energy_of_free_electrons_eV": 3.2, "least_unscreened_plasma_energy_over_polarisations_eV": 3.03, "polarisation_of_plasmon_and_onset": "none, as they are those of the mean ε", "lowest_plasmon_eV": 18.68, "interband_onset_eV": null, "reflectance_percent": {"450 nm": 46, "550 nm": 49, "633 nm": 51, "650 nm": 51}, "permittivity_at_633_nm": {"ε1": 4.2, "ε2": 20}, "interband_ε2": {"0.5 eV": 42, "0.75 eV": 41, "1 eV": 31, "1.25 eV": 25, "1.5 eV": 22, "2 eV": 20, "3 eV": 14, "5 eV": 9.7}, "colour_CIELAB": {"L*": 75, "a*": 1, "b*": 3, "C*": 3}, "sunlight_absorbed_by_an_opaque_piece_percent": 47, "daylight_through_a_10_nm_film_percent": 25, "width_of_hyperbolic_range_eV": 0.0, "absorption_of_a_small_sphere_in_water_um2_per_um3": {"400 to 700 nm": 14, "700 to 1350 nm": 5.3}, "mean_interband_ε2_from_800_to_2500_nm": 32}, "structure": {"origin_choice": 2, "cell": {"a": 3.648, "c": 6.703}, "sites": [["Zr", "2c", 0.25, 0.25, 0.3581], ["Cu", "2a", 0.75, 0.25, 0], ["P", "2c", 0.25, 0.25, 0.763]], "relaxed_in": "r²SCAN", "starting_structure": "a calculated one from the Alexandria database"}, "ground_state": {"method": "r²SCAN", "program": "dft", "energy_above_hull_meV_per_atom": 118, "magnetic_order": "none"}, "notes_on_the_results": {"notes": ["The free electrons' plasma energy is 3.20 eV (3.3 across c and 3.0 along c). The mean ε₁ first rises through zero at 0.55 eV, but with an ε₂ of 48 that is too damped to count as a plasmon. The lowest zero that is sharp, or has little loss, is the plasmon at 18.68 eV.", "Up to 8 eV, the mean ε₂ of the transitions between bands has a local peak of 10 at 6.7 eV. It is already over 1 at 0.3 eV, the lowest energy that is looked at, so no onset is given. A clear window, in which it stays under 1 just above the plasmon, is looked for only where the plasmon lies under 5 eV.", "The absorption of a small sphere of it in water has no strong, clear peak between 0.5 and 5 eV, but rises to 47 μm² per μm³ by 5 eV. The sphere's plasmon needs ε₁ near −3.5 and a small ε₂.", "From 5.15 eV to 5.54 eV, ε₁ is negative for one polarisation and positive for another, and that is the widest of several such stretches. But to count as hyperbolic it has to be larger in size than ε₂ in both, and no such range is 0.05 eV wide. Within that stretch it comes nearest at 5.36 eV, where ε is −0.76 + 8.6i across c and 1.8 + 9.3i along c."]}, "run_times": {"this_property": ["r²SCAN single point with independent-particle optics (6 atoms, 648 k-points, 324-point k-mesh for the optics, 75 bands, k·p interpolation between the k-points): 19 s on 4 vCPUs (AMD EPYC)."]}}